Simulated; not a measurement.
{"formula": "Si", "space_group": "Fd-3m", "property": "sound speeds, the Debye temperature, and rough estimates of the thermal conductivity", "method": {"name": "Christoffel's equation for sound, starting from the crystal as relaxed in OFR2", "program": "VASP 6.6.1", "run_in": "OFR2", "by_quantity": ["Debye temperature, longitudinal speed of sound, transverse speed of sound: OFR2, from the elastic constants"], "in_general": "The elastic constants, from strained cells in the ground state's own method, give the speeds and the Debye temperature. Cahill's model gives the conductivity of a glass, and Slack's formula a rough one for the crystal, with no scattering calculated and the anharmonicity guessed from Poisson's ratio. In our test on 51 measured crystals, with r²SCAN's elastic constants, Slack's was typically off by a factor of 2.6, either way. The ground state's own program gives the stresses. Our own scripts fit the elastic constants to them, and apply the published formulas."}, "values": {"longitudinal_sound_speed_of_a_polycrystal_in_km/s": 8.86, "shear_sound_speed_of_a_polycrystal_in_km/s": 5.31, "Debye_mean_of_the_sound_speeds_in_km/s": 5.85, "highest_sound_speed_in_any_direction_in_km/s": 9.29, "lowest_sound_speed_in_any_direction_in_km/s": 4.62, "acoustic_impedance_of_a_polycrystal_in_MRayl": 20.7, "Debye_temperature_from_the_elastic_constants_in_K": 642, "least_lattice_thermal_conductivity_at_300_K_by_Cahill's_model_in_W/(m_K)": 1.14, "lattice_thermal_conductivity_at_300_K_by_Slack's_formula_in_W/(m_K)": 74.0}, "structure": {"origin_choice": 2, "cell": {"a": 5.429}, "sites": [["Si", "8a", 0.125, 0.125, 0.125]], "relaxed_in": "OFR2", "starting_structure": "a measured one from the Crystallography Open Database"}, "notes_on_the_results": {"notes": ["Sound, from the elastic constants by VASP's OFR2: in a polycrystal 8.86 km/s lengthwise and 5.31 in shear, from a bulk modulus of 95.4 GPa, a shear modulus of 65.8 GPa and a density of 2.33 g/cm³. Its acoustic impedance is 20.7 MRayl.", "The three waves' speeds in km/s are 8.33, 5.83 and 5.83 along a. Over all directions they range from 4.62 to 9.29.", "Debye temperature: 642 K, from a mean speed of 5.85 km/s, which is over the single crystal's directions and weights the slowest waves most.", "Cahill's model gives 1.14 W/(m K) at 300 K for the conductivity that its lattice would have as a glass, which is roughly the least that it could have.", "Slack's formula gives 74 W/(m K) at 300 K, for 2 atoms in the primitive cell and a Grüneisen parameter of 1.36, which is only guessed from Poisson's ratio, 0.22. No scattering of phonons was calculated."]}, "run_times": {"this_calculation": ["The learned potential PET-OMat, finite-difference Hessian to precondition DFT's relaxation, 2 runs (2 atoms): 7 s each on 4 vCPUs (AMD EPYC).", "VASP, OFR2 relaxation in a fixed cell for the elastic constants, 2 runs (2 atoms, 11×11×11 k-mesh, 2 steps): 32 to 34 s each on 16 vCPUs (AMD EPYC).", "Together these used 19 vCPU-minutes."]}}